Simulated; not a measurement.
{"formula": "Cs3Sb2Cl9", "space_group": "P-3m1", "property": "an insulator's band gap by Slater's half-occupation idea, a semilocal stand-in for GW", "method": {"name": "the DFT-1/2 method, starting from the crystal as relaxed in r²SCAN+rVV10", "program": "VASP 6.6.1; Quantum ESPRESSO 7.5 for the free atoms' tabulated potentials", "run_in": "PBEsol-1/2", "in_general": "Ferreira, Marques and Teles's method (2008) adds to PBEsol the change in an atom's potential on losing half an electron, cut off to give the widest gap. It is self-consistent, without spin–orbit coupling. Against Tran and Blaha's measured gaps (2017), ours average 0.3 eV too wide for 32 semiconductors (at worst 1.0), and too narrow for five wide-gap oxides (0.5), seven wide-gap halides (1.0), and copper(I) oxide and halides (0.9). Quantum ESPRESSO's atomic code gives that change in the potential, and VASP the levels. Our own scripts trim the change, add it to the PAW data, choose the shells and radii, and find the band edges.", "caveats": ["Its base functional and its rule for d shells were kept here partly because the alternatives overshot measured gaps further, and this crystal may have been among those compared."]}, "values": {"band_gap_in_PBEsol-1/2_in_eV": 3.41, "excess_of_the_least_direct_gap_over_the_band_gap_in_PBEsol-1/2_in_eV": 0.08}, "structure": {"cell": {"a": 7.497, "c": 9.232}, "sites": [["Cs", "1a", 0, 0, 0], ["Cs", "2d", "1/3", "2/3", 0.3311], ["Sb", "2d", "1/3", "2/3", 0.8094], ["Cl", "3e", 0.5, 0, 0], ["Cl", "6i", 0.1714, 0.8286, 0.6611]], "relaxed_in": "r²SCAN+rVV10", "starting_structure": "a measured one from the Crystallography Open Database"}, "notes_on_the_results": {"notes": ["Band gap in PBEsol-1/2, by VASP, on the structure that r²SCAN+rVV10 gave: 3.41 eV, indirect, from Γ to A. The least direct gap is 3.49 eV, at Γ.", "In plain PBEsol, the valence top's projection on the atoms' orbitals is 66% Cl p and 33% Sb s. Half an electron was taken from each of Cl 3p and Sb 5s.", "The radii were scanned on a coarser k-mesh, where plain PBEsol gives a gap of 2.18 eV. Each shell was scanned with the other kept shells corrected. With Cl 3p's potential cut off at 1.43, 1.67 and 1.95 Å, the gap is 3.31, 3.42 and 3.28 eV, against 2.34 without it, so 1.65 Å was taken, at the peak of a curve through those. With Sb 5s's potential cut off at 0.88, 1.03 and 1.20 Å, the gap is 3.38, 3.42 and 3.38 eV, against 3.22 without it, so 1.03 Å was taken.", "With the correction, the projection is 65% Cl p and 34% Sb s at the valence top, and 62% Sb p and 20% Cl p at the conduction bottom.", "Band gap in r²SCAN+rVV10 itself, by our DFT code in the ground state: 2.44 eV, indirect, from Γ to a point near k = (0, 0.17, 0.42). Here k is in the reciprocal axes of the conventional cell."]}, "run_times": {"this_calculation": ["VASP, PBEsol-1/2 ground state and band-edge search, with the coarser runs that choose the correction (14 atoms, 18 k-points): 9.7 min on 16 vCPUs (AMD EPYC)."]}}